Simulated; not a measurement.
{"formula": "Cd3P2", "space_group": "P4_2/nmc", "property": "relaxed structure and ground state", "method": {"name": "rev-vdW-DF2", "program": "VASP 6.6.1", "in_general": "The crystal is relaxed with density functional theory in VASP, a plane-wave PAW code, using rev-vdW-DF2, a nonlocal van der Waals functional, with spin. DFT starts from a learned potential's guess (PET-MAD or PET-OMat) where that lies near the starting structure, and from the starting structure too where the guess goes far. A few collinear magnetic orders are tried wherever a moment survives, and the relaxation keeps the starting symmetry unless such an order lowers it. All this is at 0 K, for perfectly ordered crystals, without zero-point energy, spin–orbit coupling or a Hubbard U. VASP gives the energies, forces and stresses, and our own optimiser moves the atoms and the cell, with the stress corrected for the finite cutoff.", "caveats": ["This is the tetragonal Cd₃P₂, of the Zn₃P₂ type. It has also been described as cubic."]}, "structure": {"origin_choice": 2, "cell": {"a": 8.796, "c": 12.353}, "sites": [["Cd", "8g", 0.25, 0.0394, 0.1325], ["Cd", "8g", 0.25, 0.5076, 0.4006], ["Cd", "8g", 0.25, 0.5342, 0.8504], ["P", "4c", 0.75, 0.25, 0.0092], ["P", "4d", 0.25, 0.25, 0.491], ["P", "8f", 0.0079, 0.9921, 0.25]], "relaxed_in": "rev-vdW-DF2", "starting_structure": "a calculated one from the Materials Project", "before_relaxation": {"space_group": "P4_2/nmc", "origin_choice": 2, "cell": {"a": 8.803, "c": 12.35}, "sites": [["Cd", "8g", 0.25, 0.0389, 0.1323], ["Cd", "8g", 0.25, 0.5069, 0.4002], ["Cd", "8g", 0.25, 0.5353, 0.8505], ["P", "4c", 0.75, 0.25, 0.0078], ["P", "4d", 0.25, 0.25, 0.4909], ["P", "8f", 0.0075, 0.9925, 0.25]]}}, "values": {"volume_Å3_per_atom": 23.89, "density_g_per_cm3": 5.55, "formation_energy_eV_per_atom": -0.039, "band_gap_eV": 0.0, "magnetic_order": "none"}, "notes_on_the_results": {"notes": ["Relaxed Cd₃P₂: space group P4_2/nmc, 40 atoms in the primitive cell, 23.89 Å³ per atom, 5.55 g/cm³", "Neighbours: Cd1 has 4 P (1 at 2.55, 2 at 2.61 and 1 at 3.09 Å) [CdP₄ tetrahedron, uneven bonds, angles 101 to 120°]. Cd2 has 4 P (1 at 2.52, 1 at 2.53 and 2 at 2.83 Å) [CdP₄ tetrahedron, uneven bonds, angles 98 to 122°]. Cd3 has 4 P (1 at 2.57, 2 at 2.61 and 1 at 3.04 Å) [CdP₄ tetrahedron, uneven bonds, angles 99 to 121°]. P1 has 6 Cd (2 at 2.52, 2 at 2.57 and 2 at 3.09 Å). P2 has 6 Cd (2 at 2.53, 2 at 2.55 and 2 at 3.04 Å). P3 has 6 Cd (4 at 2.61 and 2 at 2.83 Å). The shortest Cd–Cd distance is 3.34 Å.", "Formation energy: −0.039 eV per atom, from hcp Cd (space group P6_3/mmc) and black P (space group Cmce; measured enthalpies usually start from red P or else from white P, which lies higher).", "Magnetism: no moments. No lower state came from starting with parallel spins.", "Band gap (rev-vdW-DF2): none, or under 0.05 eV, as the valence and conduction bands touch or nearly do. The density of states at the Fermi level, averaged over about 0.1 eV, is under 0.02 per eV per atom."]}, "run_times": {"this_calculation": ["The learned potential PET-MAD, first guess at the structure, which DFT may not use (40 atoms): 13 s on 4 vCPUs (AMD EPYC).", "VASP, rev-vdW-DF2 single point, 4 runs (40 atoms): from 2.6 min (4 k-points, spin-polarised, light settings) to 9.4 min (36 k-points, spin-polarised, light settings) on 32 vCPUs, summing to 24 min.", "The learned potential PET-OMat, finite-difference Hessian to precondition DFT's relaxation (40 atoms): 9 s on 4 vCPUs (Intel Xeon).", "VASP, rev-vdW-DF2 relaxation (40 atoms, 36 k-points, 3 steps): 15 min on 32 vCPUs (AMD EPYC).", "VASP, rev-vdW-DF2 single point with band energies (40 atoms, 64 k-points, bands at 108 k-points): 37 min on 32 vCPUs (Intel Xeon).", "Together these used 41 vCPU-hours."]}}